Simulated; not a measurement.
{"formula": "KNiRuCl6", "space_group": "P312", "property": "orbital make-up of the electronic states", "method": {"name": "r²SCAN+U+rVV10 (U = 2.4 eV on Ni), with Löwdin's projections of the states", "program": "our DFT code", "known_error": "In our tests on eleven compounds of Cr to Ni, VASP's U, which acts on other orbitals than our DFT code's, gave the d states 1 to 9 points more of the valence edge, in one made the lowest empty state another band's, and moved the d states' centre up by up to 0.4 eV and the anion's p down by up to 0.6 in the five where those were compared, while another choice of orbitals often changes a share by 10 to 60% of itself."}, "notes": ["Our DFT code projects the states on free atoms' orbitals, made orthogonal by Löwdin's method, and our own script averages over energy, so counts and shares are approximate.", "A shell's centre is the mean energy of the middle 80% of its filled states, over all its element's atoms, and its marks are the means around their 10% and 90% points. Its count includes its share of the bonds, so a formally empty shell has one too.", "Energies are from the valence-band top, and states are counted down to −12 eV, or −17 for K 3p and Cl 3p. A shell may have gaps between its marks, so its centre is a mean and needn't be a level. Weight in a distant band can pull a mark far out, and the centre too.", "The U lowers the filled states of the shell that it acts on and raises the empty ones, so these figures depend on its size.", "The shares of the highest filled and the lowest empty state are means over any states that are degenerate with them. Those within 0.3 eV can differ, since a flatter band nearby can outweigh that state.", "The rest of the states lies in shells that aren't named, such as most elements' outer s, or in no orbital, as between the atoms. Most metals' empty p shells aren't projected on, so their neighbours' counts and shares take in part of that weight.", "The remaining notes are on the crystal's structure and ground state.", "r²SCAN+U+rVV10 can choose the wrong magnetic order, or give one to a crystal that really has none."], "caution": "The crystal's structure or ground state is in some doubt; see the notes after the results.", "values": {"filled_shells": {"K 3p": {"electrons_per_atom": 6.0, "centre_eV": -12.92, "lower_mark_eV": -12.9, "upper_mark_eV": -12.9}, "Ni 3d": {"electrons_per_atom": 8.3, "centre_eV": -4.21, "lower_mark_eV": -6.2, "upper_mark_eV": -2.4}, "Ru 4d": {"electrons_per_atom": 6.6, "centre_eV": -2.25, "lower_mark_eV": -5.2, "upper_mark_eV": -0.1}, "Cl 3p": {"electrons_per_atom": 5.5, "centre_eV": -3.4, "lower_mark_eV": -5.3, "upper_mark_eV": -1.7}}, "shares_within_0.3_eV_of_the_valence_band_top_percent": {"Ru 4d": 71, "Cl 3p": 26, "Ni 3d": 1, "the rest": 2}, "shares_within_0.3_eV_of_the_conduction_band_bottom_percent": {"Ru 4d": 77, "Cl 3p": 20, "the rest": 3}, "shares_of_the_highest_filled_state_percent": {"Ru 4d": 69, "Cl 3p": 29, "Ni 3d": 1, "the rest": 1}, "shares_of_the_lowest_empty_state_percent": {"Ru 4d": 78, "Cl 3p": 19, "the rest": 3}}, "structure": {"cell": {"a": 6.164, "c": 6.889}, "sites": [["K", "1a", 0, 0, 0], ["Ni", "1d", "1/3", "2/3", 0.5], ["Ru", "1f", "2/3", "1/3", 0.5], ["Cl", "6l", 0.3673, 0.0048, 0.3038]], "relaxed_in": "r²SCAN+U+rVV10 (U = 2.4 eV on Ni)", "starting_structure": "a calculated one from the Alexandria database"}, "ground_state": {"method": "r²SCAN+U+rVV10", "program": "our DFT code", "energy_above_hull_meV_per_atom": 35, "magnetic_order": "antiferromagnetic"}, "notes_on_the_results": {"notes": ["The highest energy at which K 3p holds most of the states is −12.86 eV, and the next band begins 6.60 eV above that.", "The remaining notes are on the crystal's structure and ground state.", "In its magnetic order, a distortion strains the crystal by up to 0.6% and shifts atoms by up to 0.03 Å, which is averaged out in the structure that is given.", "The crystal has moments on Ru, which has no U, and in our tests on such compounds the gap in r²SCAN+U+rVV10 was typically a third of HSE06's.", "The ground state leaves out spin–orbit coupling, which is strong on Ru, and can change or remove the moments, and with them the order and any gap."]}, "run_times": {"this_property": ["Our DFT code, r²SCAN+U+rVV10 single point with density of states (18 atoms, 80 k-points, 490-point k-mesh for the density of states, spin-polarised): 2.6 min on 16 vCPUs (Intel Xeon)."]}}